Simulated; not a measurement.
{"formula": "AgMnOS", "space_group": "P4/nmm", "property": "orbital make-up of the electronic states", "method": {"name": "r²SCAN, with Löwdin's projections of the states", "program": "our DFT code", "known_error": "In our tests on 61 crystals, our DFT code and VASP agreed within 0.05 eV on a centre and 1 point on a share nine times in ten, but another choice of orbitals often changes a share by 10 to 60% of itself, and typically moves a centre by 0.1 eV, or by 0.3 for an early metal's d and 0.7 for a metal's p."}, "notes": ["Our DFT code projects the states on free atoms' orbitals, made orthogonal by Löwdin's method, and our own script averages over energy, so counts and shares are approximate.", "A shell's centre is the mean energy of the middle 80% of its filled states, over all its element's atoms, and its marks are the means around their 10% and 90% points. Its count includes its share of the bonds, so a formally empty shell has one too.", "What a shell has below the lowest energy that is counted, as in the 2s bands of N, O and F, is left out, so its count can be short.", "Energies are from the Fermi level, and states are counted down to −12 eV. A shell may have gaps between its marks, so its centre is a mean and needn't be a level. Weight in a distant band can pull a mark far out, and the centre too.", "Densities of states are of both spins, and are converged to about 5%, except beside narrow peaks and in dips. Those at the Fermi level are averaged over about 0.1 eV, so beside a steep edge they take in its tail.", "The rest of the states lies in shells that aren't named, such as most elements' outer s, or in no orbital, as between the atoms. Most metals' empty p shells aren't projected on, so their neighbours' counts and shares take in part of that weight.", "The remaining notes are on the crystal's structure and ground state.", "Without a U, r²SCAN can turn an insulating sulfide or selenide with moments into a metal, as r²SCAN did GaV₄S₈ in our tests, though most such metals had no gap in HSE06 either.", "r²SCAN can give a metal moments that are too large, or that the real one lacks, and can choose the wrong order."], "values": {"filled_shells": {"Ag 4d": {"electrons_per_atom": 9.8, "centre_eV": -3.67, "lower_mark_eV": -4.9, "upper_mark_eV": -2.2}, "Mn 3d": {"electrons_per_atom": 5.1, "centre_eV": -3.33, "lower_mark_eV": -6.4, "upper_mark_eV": -1.1}, "O 2p": {"electrons_per_atom": 5.1, "centre_eV": -5.35, "lower_mark_eV": -7.2, "upper_mark_eV": -2.4}, "S 3p": {"electrons_per_atom": 4.9, "centre_eV": -3.13, "lower_mark_eV": -5.3, "upper_mark_eV": -0.7}}, "states_at_the_fermi_level_per_eV_per_atom": 0.27, "mean_states_per_eV_per_atom_in_ranges_from_the_fermi_level": {"−1.5 to 0 eV": 0.46, "−0.3 to 0 eV": 0.46, "0 to 0.3 eV": 0.24, "0 to 1.5 eV": 0.18}, "shares_at_the_fermi_level_percent": {"S 3p": 33, "Mn 3d": 31, "O 2p": 18, "Ag 4d": 13, "the rest": 5}, "states_at_the_fermi_level_per_eV_per_atom_of_its_element": {"Ag 4d": 0.14, "Mn 3d": 0.33, "O 2p": 0.19, "S 3p": 0.36}}, "structure": {"origin_choice": 2, "cell": {"a": 3.721, "c": 9.369}, "sites": [["Ag", "2c", 0.25, 0.25, 0.3543], ["Mn", "2c", 0.25, 0.25, 0.9216], ["O", "2a", 0.75, 0.25, 0], ["S", "2c", 0.25, 0.25, 0.6671]], "relaxed_in": "r²SCAN", "starting_structure": "a calculated one from the Open Quantum Materials Database"}, "ground_state": {"method": "r²SCAN", "program": "our DFT code", "energy_above_hull_meV_per_atom": 88, "magnetic_order": "antiferromagnetic"}, "notes_on_the_results": {"notes": ["Within 1.5 eV of the Fermi level the density of states, per eV and atom and averaged over about 0.1 eV, is highest (0.87) at −0.95 eV. It stays above half of that from −1.18 to −0.73 eV. Within 1.5 eV of the Fermi level it is lowest (0.009) at +1.20 eV."]}, "run_times": {"this_property": ["Our DFT code, r²SCAN single point with density of states (16 atoms, 300 k-points, 1,296-point k-mesh for the density of states, spin-polarised): 43 s on 16 vCPUs (AMD EPYC)."]}}